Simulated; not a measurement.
{"formula": "Y2Ru2Zn3", "space_group": "C2/m", "property": "Bader charges", "method": {"name": "r²SCAN, with Bader's analysis of the density", "program": "our DFT code", "known_error": "In our tests on over 100 crystals, our DFT code's and VASP's mean charges of an element differed by 0.01 e in the median, and by about 0.3 e at most, in perchlorates, where our DFT code's match a calculation with all the electrons."}, "notes": ["Sites are numbered by element in the order of the structure's list, and are given only where an element's atoms differ by 0.05 e or more.", "A Bader charge is not an oxidation state: in a salt it's usually smaller, and in an alloy it also counts how the atoms share the space.", "Our own script averages the atoms' charges, and gives any maximum of the density on a bond between two like atoms of a non-metal or metalloid to those atoms.", "Electrons between the atoms, as in an electride, count as an atom's unless the density has a maximum there."], "values": {"mean_charges_e": {"Y": 1.62, "Ru": -1.28, "Zn": -0.23}, "charges_of_unlike_sites_e": {"Zn1": -0.33, "Zn2": -0.18}, "mean_basin_volumes_Å3": {"Y": 16.0, "Ru": 23.4, "Zn": 17.5}}, "structure": {"cell": {"a": 10.142, "b": 4.357, "c": 6.235, "beta": 107.6}, "sites": [["Y", "4i", 0.3804, 0, 0.6581], ["Ru", "4i", 0.0884, 0, 0.6756], ["Zn", "2a", 0, 0, 0], ["Zn", "4i", 0.2911, 0, 0.122]], "relaxed_in": "r²SCAN", "starting_structure": "a calculated one from the Alexandria database"}, "ground_state": {"method": "r²SCAN", "program": "our DFT code", "energy_above_hull_meV_per_atom": 78, "magnetic_order": "none"}, "run_times": {"this_property": ["Our DFT code, r²SCAN single point with Bader charges (7 atoms, 672 k-points): 37 s on 4 vCPUs (AMD EPYC)."]}}